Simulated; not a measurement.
{"formula": "NaAgCuF5", "space_group": "C2/c", "property": "relaxed structure and formation energy", "method": {"name": "r²SCAN", "program": "dft", "known_error": "On oxides and halides in our tests, it missed measured formation enthalpies by 0.07 eV per atom and volumes by 1% on average. Its competing phases and elements may have used any of our builds. Put on one zero, their energies agreed within 0.13 meV per atom in nine of ten, but about one magnetic run in fifty ended in another state."}, "notes": ["A learned potential took the relaxation's first steps, and DFT finished it. No distortion of lower symmetry was looked for, except any that an order of spins or orbitals brings, so the crystal may be unstable against one.", "The hull is built from a list of measured and predicted phases of these elements, in the same method. Most of those were relaxed by a learned potential and then loosely by DFT, which in a few left the potential's cell as it was.", "In our tests the cohesive energies of 22 transition metals missed by 0.4 eV per atom on average, and a compound carries its elements' errors in proportion.", "A label such as F1 counts that element's sites, in the structure's order.", "The formation energy is relative to bcc Na, fcc Ag, fcc Cu and F₂ molecules.", "Our list of phases has no other structure of this formula, so none was compared.", "Its gap is called direct or indirect in the zone of the magnetic cell, which is twice as large as the crystal's primitive cell and folds its bands.", "r²SCAN can choose the wrong magnetic order, or give one to a crystal that really has none."], "caution": "Some of these results are doubtful; see the notes after them.", "values": {"formation_energy_eV_per_atom": -1.9, "energy_above_hull_meV_per_atom": 54, "cohesive_energy_eV_per_atom": 3.43, "band_gap_eV": 0.3, "gap_is_direct": false, "least_direct_gap_eV": 0.34, "density_g_per_cm3": 4.48, "volume_Å3_per_atom": 13.42, "magnetic_order": "antiferromagnetic", "kind_of_order_is_decided_in_this_method": true, "net_moment_μB_per_formula_unit": 0.0, "dimensions_of_bonding": 3, "is_polar": false, "nearest_neighbours_Å": {"Cu–F": 1.9, "Ag–F": 2.21, "Na–F": 2.28}, "neighbours": {"Na": "5 F (2 at 2.28, 1 at 2.33 and 2 at 2.38 Å)", "Ag": "4 F (2 at 2.21 and 2 at 2.25 Å) [AgF₄, with angles of 86, 100 and 153°]", "Cu": "6 F (2 at 1.90, 2 at 1.91 and 2 at 1.93 Å) [CuF₆ octahedron, angles 84 to 96°]", "F1": "2 Cu at 1.90 Å (148° apart) and 1 Na at 2.33 Å", "F2": "1 Cu at 1.93 Å, 1 Ag at 2.21 Å and 1 Na at 2.38 Å", "F3": "1 Cu at 1.91 Å, 1 Ag at 2.25 Å and 1 Na at 2.28 Å"}, "shortest_distances_of_other_pairs_Å": {"Na–Ag": 3.32, "Na–Cu": 3.39, "Ag–Cu": 3.49, "Cu–Cu": 3.65}, "lowest_mixture_of_other_formulas": [{"formula": "Na2Cu2F7", "space_group": "Imma", "share_of_atoms": 0.344, "formation_energy_eV_per_atom": -2.257, "structure_is_from": "Alexandria"}, {"formula": "Ag3CuF6", "space_group": "P2_1/c", "share_of_atoms": 0.26, "formation_energy_eV_per_atom": -1.444, "structure_is_from": "OQMD"}, {"formula": "Na3CuF6", "space_group": "P2_1/c", "share_of_atoms": 0.208, "formation_energy_eV_per_atom": -2.532, "structure_is_from": "the Materials Project"}, {"formula": "Ag3CuF8", "space_group": "R-3m", "share_of_atoms": 0.188, "formation_energy_eV_per_atom": -1.467, "structure_is_by_analogy": true}], "energy_above_that_mixture_meV_per_atom": 54}, "structure": {"cell": {"a": 6.26, "b": 9.68, "c": 7.301, "beta": 103.92}, "sites": [["Na", "4e", 0, 0.2953, 0.25], ["Ag", "4e", 0, 0.6384, 0.25], ["Cu", "4a", 0, 0, 0], ["F", "4e", 0, 0.0542, 0.25], ["F", "8f", 0.037, 0.1947, 0.9621], ["F", "8f", 0.1905, 0.469, 0.4287]], "relaxed_in": "r²SCAN", "before_relaxation": {"source": "a calculated one from the Alexandria database", "space_group": "C2/c", "cell": {"a": 6.449, "b": 9.664, "c": 7.629, "beta": 105.91}, "sites": [["Na", "4e", 0, 0.294, 0.25], ["Ag", "4e", 0, 0.6418, 0.25], ["Cu", "4a", 0, 0, 0], ["F", "4e", 0, 0.0551, 0.25], ["F", "8f", 0.0304, 0.1978, 0.9619], ["F", "8f", 0.1876, 0.4736, 0.4229]]}}, "notes_on_the_results": {"notes": ["Through its 5 F, Na shares edges with 1 Ag and 2 Cu, and corners with 2 Ag and 2 Cu. Through its 4 F, Ag shares an edge with 1 Na, and corners with 2 Na and 4 Cu. Through its 6 F, Cu shares edges with 2 Na, and corners with 2 Na, 4 Ag and 2 Cu (Cu–F–Cu 148°).", "Without a U, the gap in r²SCAN of a compound with moments on an open d shell can be several times too narrow."]}, "run_times": {"relaxation_and_ground_state": ["The learned potential PET-MAD, first guess at the structure, which DFT may not use (16 atoms): 9 s on 4 vCPUs (Intel Xeon).", "r²SCAN single point, 2 runs (16 atoms): 29 s (135 k-points, light settings) and 32 s (45 k-points, spin-polarised) on 4 vCPUs (Intel Xeon).", "r²SCAN single point, 15 runs (spin-polarised): from 12 s (16 atoms, 135 k-points, light settings) to 2.2 min (32 atoms, 240 k-points) on 16 vCPUs (Intel Xeon), summing to 9.8 min.", "r²SCAN relaxation, 2 runs (spin-polarised): 47 s (32 atoms, 40 k-points, 7 steps) and 66 s (16 atoms, 192 k-points, 8 steps) on 16 vCPUs (Intel Xeon).", "r²SCAN single point with band energies, 2 runs (32 atoms, 240 k-points, spin-polarised): 84 s (bands at 38 k-points) and 1.7 min (bands at 123 k-points) on 16 vCPUs (Intel Xeon).", "Together these used 4.0 vCPU-hours."]}}